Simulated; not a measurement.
{"formula": "CoAlOsO6", "space_group": "P-31c", "property": "Bader charges", "method": {"name": "r²SCAN+U (U = 2.3 eV on Co), with Bader's analysis of the density", "program": "our DFT code", "known_error": "In our tests on over 100 crystals, our DFT code's and VASP's mean charges of an element differed by 0.01 e in the median, and by about 0.3 e at most, in perchlorates, where our DFT code's match a calculation with all the electrons."}, "notes": ["A Bader charge is not an oxidation state: in a salt it's usually smaller, and in an alloy it also counts how the atoms share the space.", "Our own script averages the atoms' charges, and gives any maximum of the density on a bond between two like atoms of a non-metal or metalloid to those atoms.", "Electrons between the atoms, as in an electride, count as an atom's unless the density has a maximum there.", "The values leave out spin–orbit coupling.", "The remaining notes are on the crystal's structure and ground state.", "The magnetic orders were compared without spin–orbit coupling, which is strong on Os, and can change which is lowest.", "r²SCAN+U can choose the wrong magnetic order, or give one to a crystal that really has none."], "caution": "The crystal's structure or ground state is in some doubt; see the notes after the results.", "values": {"mean_charges_e": {"Co": 1.54, "Al": 2.59, "Os": 2.7, "O": -1.14}, "mean_basin_volumes_Å3": {"Co": 9.0, "Al": 3.1, "Os": 9.4, "O": 11.6}}, "structure": {"cell": {"a": 4.907, "c": 8.72}, "sites": [["Co", "2b", 0, 0, 0], ["Al", "2c", "1/3", "2/3", 0.25], ["Os", "2d", "2/3", "1/3", 0.25], ["O", "12i", -0.0001, 0.3535, 0.1334]], "relaxed_in": "r²SCAN+U (U = 2.3 eV on Co)", "starting_structure": "a calculated one from the Alexandria database"}, "ground_state": {"method": "r²SCAN+U", "program": "our DFT code", "energy_above_hull_meV_per_atom": 97, "magnetic_order": "ferrimagnetic"}, "notes_on_the_results": {"notes": ["The remaining notes are on the crystal's structure and ground state.", "The crystal comes out as a metal with its U, which suits insulators: a U favours moments, and an order of charges or orbitals that would open a gap can be missed.", "Spin–orbit coupling takes the ground state's density of states at the Fermi level from 0.06 to 0.15 per eV per atom."]}, "run_times": {"this_property": ["Our DFT code, r²SCAN+U single point with Bader charges (18 atoms, 600 k-points, spin-polarised): 34 s on 16 vCPUs (Intel Xeon)."]}}